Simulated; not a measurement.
{"subject": "Segregation of F as an interstitial to the coincidence interface of tetragonal WSi2(110) with N-terminated TiN(111)", "series": ["Guests as interstitials at the coincidence interface of tetragonal WSi2(110) with N-terminated TiN(111), in which the guest changes", "F as an interstitial at the interfaces of WSi2 (C11b), in which the other material or the faces that meet changes"], "method": "Plane-wave PAW r²SCAN, at a cutoff of 570 eV, with no spin–orbit coupling, zero-point energy or entropy. The periodic cell has 141 sites and one guest for every 0.71 nm² of the interface, 9.0 Å from its images. Its size is fixed, and its second interface, whose atoms are held, is 14.3 Å away across the WSi2. The learned potential PET-MAD proposed forms at the interface from 66 starts. r²SCAN relaxed 6 of those forms, mostly the likeliest to be lowest. The perfect crystal, in a cell of 81 sites, was searched likewise. Throughout, the perfect crystal included, the guest is an added atom. It may prefer another sort of site, which isn't compared here. A guest beside a vacancy wasn't tried, and a large one may lie lower there. Nor was it tried on the sites of the TiN or inside that, where it may lie lower. Relaxations ran to 0.015 eV/Å, looser than the program's default, on 6 k-points with a Gaussian smearing of 0.25 eV. Each energy is a single point on 35 k-points, at a smearing of 0.15 eV, with a search for lower electronic states, extrapolated to no smearing. In those the program solves a few k-points and interpolates to the rest, which isn't its default, and the search's trials take a coarser mesh. The other cells' meshes are about as dense. The other methods are such single points on r²SCAN's lowest structures, scaled to their own volume of WSi2: PBEsol (510 eV, lengths × 0.9988) and RPBE (510 eV, lengths × 1.011). Neighbours are an element's atoms up to 1.25 times as far as its nearest. A segregation energy is a form's energy less that of the guest's lowest form in the perfect crystal, so a negative one means that the interface binds it. The perfect crystal's two low forms were also relaxed in r²SCAN in a cell of 432 sites, where that method puts the other one lower. That changes its lowest energy by -0.14 eV in r²SCAN, +0.03 eV in PBEsol and +0.03 eV in RPBE, and the segregation energies count from there. Whether the guest would dissolve or precipitate isn't tested.", "known_errors": "In our tests on 6 cases at interfaces, twice the area moved the lowest segregation energy by 0.04 eV on average (8% of the mean size, and at most 0.11 eV), and the change in the work of separation by 0.07 eV on average (8% of the mean size, and at most 0.18 eV). Harder searches on other potentials found a form over 0.05 eV lower, in the bulk or at the interface, in none of 20 random cases, and on the faces in 4 of 20. None of those tests had a compound wire or SiO2. An added guest in a conducting compound has many forms. In MoSi2 and WSi2 a defect's energy can converge slowly with the cell's size. So a weak binding's sign may differ at a lower coverage. ", "lab_check": "Too few measurements could be compared to pass or fail our segregation energies at interfaces. Against the only one, a loosely measured enthalpy at Al's interface with Al₂O₃, r²SCAN bound the guest too weakly, by 57% of the measured size.", "clean_interface": {"method": "r²SCAN", "surface_cells_of_wire_and_partner": [4, 9], "angle_between_their_shortest_lattice_vectors_deg": 0.2, "wire_strain_percent": 0, "partner_principal_strains_percent": [1.2, 0.4], "wire_thickness_A": 14.3, "partner_thickness_A": 9.5, "wire_atoms_in_a_full_layer": 12, "wire_atoms_added_at_the_interface": 6, "wires_outer_layers": [{"atoms": 6, "spacing_from_the_partners_first_layer_A": 1.13}, {"atoms": 12, "spacing_from_the_partners_first_layer_A": 3.4}], "pairs_across_the_interface": {"Si-N": {"shortest_A": 1.7, "within_2.18_A": {"pairs_per_nm2": 12.7, "mean_A": 1.81}}, "Si-Ti": {"shortest_A": 2.63, "within_3.25_A": {"pairs_per_nm2": 14.1, "mean_A": 2.88}}, "W-N": {"shortest_A": 2.03, "within_2.8_A": {"pairs_per_nm2": 8.5, "mean_A": 2.15}}, "W-Ti": {"shortest_A": 2.76, "within_3.86_A": {"pairs_per_nm2": 8.5, "mean_A": 2.94}}}, "work_of_separation_J_m2": 3.21, "parted_face": "The faces keep the interface's own arrangement or number of atoms, so they aren't both perfect.", "work_of_adhesion_against_a_perfect_face_J_m2": 2.51, "work_of_parting_one_layer_within_the_wire_J_m2": 4.5, "found_by": "learned potentials' searches over translations and the number of the wire's formula units, with the lowest forms relaxed in r²SCAN. The orientation and termination were chosen, and the interface was kept sharp."}, "in_the_perfect_crystal": [{"form": "interstitial", "r²SCAN": {"nearest_site_of_the_clean_cell_A": 1.04, "guest_to_neighbours_A": {"Si": [1.67], "W": [2.15, 2.15]}, "guest_Voronoi_volume_A3": 10.2, "largest_move_of_the_host_A": 0.64, "guest_Bader_charge_e": -0.98}}, {"form": "interstitial", "r²SCAN": {"nearest_site_of_the_clean_cell_A": 1.01, "guest_to_neighbours_A": {"Si": [1.58], "W": [1.99]}, "guest_Voronoi_volume_A3": 10.5, "largest_move_of_the_host_A": 0.59, "guest_Bader_charge_e": -0.99, "above_the_lowest_eV": 0.03}}], "at_the_interface": [{"form": "interstitial, 0.3 Å from the plane", "such_places_per_nm2": 1.41, "r²SCAN": {"nearest_site_of_the_clean_cell_A": 1.8, "guest_to_neighbours_A": {"Si": [1.78, 1.82], "N": [2.39, 2.47, 2.68]}, "guest_Voronoi_volume_A3": 12.5, "largest_move_of_the_host_A": 0.2, "guest_Bader_charge_e": -0.97, "segregation_energy_eV": -5.87}}, {"form": "interstitial, 0.3 Å from the plane", "such_places_per_nm2": 1.41, "r²SCAN": {"nearest_site_of_the_clean_cell_A": 1.87, "guest_to_neighbours_A": {"Si": [1.77, 1.84], "N": [2.34, 2.43, 2.74]}, "guest_Voronoi_volume_A3": 12.2, "largest_move_of_the_host_A": 0.19, "guest_Bader_charge_e": -0.97, "segregation_energy_eV": -5.58}}, {"form": "interstitial, 0.3 Å from the plane", "such_places_per_nm2": 1.41, "r²SCAN": {"nearest_site_of_the_clean_cell_A": 1.78, "guest_to_neighbours_A": {"Si": [1.62]}, "guest_Voronoi_volume_A3": 14.6, "largest_move_of_the_host_A": 0.17, "guest_Bader_charge_e": -0.93, "segregation_energy_eV": -5.47}}, {"form": "interstitial, 0.3 Å from the plane", "such_places_per_nm2": 1.41, "r²SCAN": {"nearest_site_of_the_clean_cell_A": 1.75, "guest_to_neighbours_A": {"Si": [1.66]}, "guest_Voronoi_volume_A3": 13.4, "largest_move_of_the_host_A": 0.12, "guest_Bader_charge_e": -0.93, "segregation_energy_eV": -5.32}}, {"form": "interstitial, 0.7 Å from the plane", "such_places_per_nm2": 1.41, "r²SCAN": {"nearest_site_of_the_clean_cell_A": 1.62, "guest_to_neighbours_A": {"Si": [1.71], "W": [2.27]}, "guest_Voronoi_volume_A3": 14.9, "largest_move_of_the_host_A": 0.55, "guest_Bader_charge_e": -0.88, "segregation_energy_eV": -5.28}}, {"form": "interstitial, 0.6 Å from the plane", "such_places_per_nm2": 1.41, "r²SCAN": {"nearest_site_of_the_clean_cell_A": 1.76, "guest_to_neighbours_A": {"Si": [1.74], "W": [2.27]}, "guest_Voronoi_volume_A3": 13.9, "largest_move_of_the_host_A": 0.16, "guest_Bader_charge_e": -0.87, "segregation_energy_eV": -5.24}}], "lowest_form": {"segregation_energy_eV": {"r²SCAN": -5.87, "PBEsol": -5.79, "RPBE": -5.58}, "agreement": "The methods agree on the sign. In r²SCAN, PBEsol and RPBE the interface binds the guest. They span 0.29 eV, or 5% of the largest."}, "cohesion": {"method": "The cell is parted between its two materials by 13 Å of vacuum, with a dipole correction, and relaxed. The change in the work of separation is the guest's energy on the faces less that in its lowest form at the interface (Rice and Wang's measure), so a positive one strengthens it and a negative one embrittles it. This is ideal brittle parting, with no plasticity, and it matters only as far as the guest gathers there. r²SCAN relaxed 6 forms on the faces, all but one from the potential. The two materials stay joined at the cell's second interface.", "lab_check": "This sort missed its lab check, of the sign of a guest's effect on adhesion. With the guest in the lowest form that counted on either face, r²SCAN (in some cases r²SCAN+rVV10) had the right sign in 12 of 13 cases where it lowers a measured adhesion, and in 6 of 11 where it raises one (3 of 11 before we found values on oxides' faces unsound, and stopped counting them). With the guest kept on the wire's face those were 9 of 13 and 9 of 11. Most of the measurements are loose, and a bare face can be far more reactive than a real one.", "doubts": ["Some of these results are doubtful; see the notes after them."], "with_the_guest_on_the_face_of_the_wire": {"form": "added, 0.9 Å beyond the outermost plane of the face of WSi2", "r²SCAN": {"guest_to_neighbours_A": {"W": [2.05, 2.15]}, "largest_move_of_the_host_A": 1.79, "guest_Bader_charge_e": -0.72, "change_in_work_function_eV": 0.03, "segregation_energy_eV": -7.65}, "change_in_work_of_separation_eV_per_guest": {"r²SCAN": -1.78, "PBEsol": -1.77, "RPBE": -1.93}, "at_this_coverage": {"r²SCAN": {"J_m2": -0.4, "percent_of_the_clean_work": -12.5}}, "agreement": "The methods agree on the sign. In r²SCAN, PBEsol and RPBE it lowers the work of separation of the interface. They span 0.16 eV, or 8% of the largest."}, "with_the_guest_on_the_face_of_the_other_material": {"form": "added, on an atom of Ti that has come out through the N layer of the face of TiN", "r²SCAN": {"guest_to_neighbours_A": {"Ti": [1.76]}, "largest_move_of_the_host_A": 1.56, "guest_Bader_charge_e": -0.63, "change_in_work_function_eV": 0.15, "segregation_energy_eV": -6.71}, "change_in_work_of_separation_eV_per_guest": {"r²SCAN": -0.84, "PBEsol": -0.4, "RPBE": -1.25}, "at_this_coverage": {"r²SCAN": {"J_m2": -0.19, "percent_of_the_clean_work": -5.9}}, "agreement": "The methods agree on the sign. In r²SCAN, PBEsol and RPBE it lowers the work of this parting, which isn't the easiest. They span 0.85 eV, or 68% of the largest."}, "notes_on_the_results": {"doubts": ["A form that counts on the faces moves three or more of the host's atoms by over 0.6 Å in this narrow cell, so its energy may depend on the coverage. ", "So its faces are metastable, and the value of a guest that disturbs them is unsure by up to about 0.8 eV."]}}, "structure": {"about": "The lowest form at the interface, relaxed in r²SCAN, in Å, from the guest outwards. The interface is normal to z.", "cell": [[9.029, 0.0, 0.0], [4.46, 7.851, 0.0], [0.211, 0.855, 23.809]], "atoms": "F 0.00 0.00 0.00; Si -0.65 1.65 0.13; Si 0.05 -0.26 -1.80; N 1.62 -0.63 1.64; N -1.68 -0.71 1.66; N -0.11 2.07 1.70; Si -1.80 -2.25 0.64; Si 2.14 -1.97 0.54; Si 2.16 1.19 -1.76; Si -2.19 1.10 -1.78; Ti -0.08 -1.36 2.83; W -0.02 2.44 -2.04; W -3.12 0.47 0.48; Ti 1.45 1.17 2.64; W -2.19 -1.59 -1.81; W 3.25 0.39 0.36; W 2.32 -1.58 -1.84; Si 0.07 -2.86 -1.81; Ti -1.67 1.18 2.73; N -0.32 -3.20 1.36; N -0.09 0.34 3.96; N 3.02 2.11 1.56; W 1.18 0.41 -4.09; Si -1.09 -0.90 -4.06; Ti 3.02 -1.37 2.95; Ti -3.17 -1.37 2.86; Si -1.11 1.73 -4.11; N -3.01 -3.07 1.67; Ti -0.08 3.89 2.62; Si 2.24 3.70 -1.81; Si -2.22 3.72 -1.83; Si -4.42 -0.34 -1.70; Si 1.19 -2.20 -4.07; N 1.41 -2.27 4.01; N -1.57 -2.28 4.03; N -4.56 -0.56 1.70; N 2.89 0.39 4.04; N -3.07 0.36 4.06; N 1.36 2.95 3.96; N -1.63 2.98 3.96; W -3.36 0.41 -4.04; Si 1.17 3.05 -4.14; Si 4.33 2.99 0.63; Si 3.43 -0.88 -4.06; W 4.51 2.40 -1.75; Ti 4.44 1.20 2.89; Ti 1.41 -0.52 5.23; W -1.06 -3.51 -4.09; Ti -1.60 -0.53 5.25; Ti 2.83 3.80 2.86; Si 3.42 1.72 -4.01; Ti -0.10 2.09 5.14; Si -4.48 -2.91 -1.78; Si -3.33 -2.20 -4.03; Ti -0.05 -3.13 5.26; Ti 2.87 2.10 5.20; Si 0.06 -0.23 -6.35; N 5.75 2.25 1.59; Ti -3.14 2.10 5.25; N -4.57 -2.32 4.05; N -0.09 -1.38 6.45; N 4.40 2.99 4.05; N 1.37 1.24 6.43; N -1.60 1.23 6.44; W 0.03 2.37 -6.36; Si -2.24 1.06 -6.34; Si 2.28 1.06 -6.33; Ti -3.09 -3.13 5.24; W -2.20 -1.54 -6.34; W 2.31 -1.55 -6.35; Si 0.06 -2.86 -6.34; Ti -4.57 -0.52 5.27; N -6.17 -3.05 1.68; N 2.92 -1.38 6.45; N -3.09 -1.39 6.49; N -0.12 3.82 6.42; Si 5.64 3.02 -4.04; Ti 5.96 3.81 2.83; Si -2.24 3.68 -6.33; Ti -0.09 0.36 7.68; Si 2.29 3.69 -6.35; Si -4.46 -0.24 -6.33; W -5.59 -3.48 -4.12; N 4.41 1.23 6.45; N 2.88 3.84 6.44; Ti 1.42 -2.28 7.67; W 4.54 2.37 -6.34; Ti 2.90 0.36 7.64; Ti -1.58 -2.27 7.76; Si -4.46 -2.86 -6.34; Ti 1.38 2.96 7.67; Ti -1.65 2.99 7.65; Ti -3.11 0.38 7.81; Ti -6.11 -3.12 5.25; Si -1.07 -0.90 -8.59; W 1.17 0.40 -8.62; Si -1.08 1.72 -8.63; N -1.51 -0.46 8.77; Si 1.20 -2.20 -8.63; N 1.42 -0.49 8.89; N -0.10 2.12 8.88; Si 1.15 3.01 -8.62; W -3.34 0.40 -8.60; N -0.09 -3.10 8.75; Ti -4.62 -2.27 7.73; Si 3.42 -0.91 -8.62; W -1.06 -3.52 -8.60; Ti 4.41 3.00 7.68; Si 3.42 1.71 -8.60; Si -3.31 -2.20 -8.60; N -3.11 2.08 8.73; N 2.88 2.10 8.82; N 5.90 3.84 6.48; N -3.10 -3.26 8.71; N -4.73 -0.46 8.71; W 1.41 1.26 10.38; Si -0.98 -0.13 10.51; Si 1.41 -1.34 10.54; Si 5.65 3.01 -8.60; W -5.58 -3.52 -8.59; Si -0.85 2.53 10.54; Si 0.07 -0.25 -10.95; N -6.06 -3.11 8.74; Si 3.84 -0.14 10.45; Si -2.21 1.04 -10.87; W -0.77 -2.72 10.77; W 0.03 2.35 -10.89; W -2.18 -1.56 -10.82; Si 0.06 -2.86 -10.87; W 2.31 -1.56 -10.89; Si 2.27 1.03 -11.01; Si 1.39 4.04 10.45; W -3.12 1.32 10.79; Si 3.60 2.52 10.49; Si -3.13 -1.39 10.94; Si -4.48 -0.24 -10.88; Si -2.17 -4.21 -10.88; W 4.53 2.35 -10.81; Si -4.47 -2.88 -10.80; W -5.41 -2.72 10.74; Si 5.89 3.86 10.90; Si -6.68 -4.18 -10.83"}, "run_times": ["relaxations with the learned potential PET-MAD, which propose the guest's sites, 4 runs (81 to 141 atoms): 241 to 464 s each on 16 vCPUs (AMD EPYC, Intel Xeon).", "r²SCAN relaxation, 44 runs (81 to 142 atoms): 89 to 1,995 s each on 8 vCPUs (AMD EPYC, AMD EPYC 9755, Intel Xeon).", "r²SCAN single point, with a search for lower electronic states, in the DFT code, 5 runs (81 to 82 atoms): 285 to 490 s each on 8 vCPUs (AMD EPYC, AMD EPYC 9755, Intel Xeon).", "PBEsol stresses of the perfect crystal, for its lattice, in the DFT code (3 atoms): 22 s on 16 vCPUs (AMD EPYC).", "PBEsol single point, with a search for lower electronic states, in the DFT code, 4 runs (81 to 82 atoms): 159 to 404 s each on 8 vCPUs (AMD EPYC, Intel Xeon).", "RPBE stresses of the perfect crystal, for its lattice, in the DFT code (3 atoms): 25 s on 16 vCPUs (AMD EPYC).", "RPBE single point, with a search for lower electronic states, in the DFT code, 4 runs (81 to 82 atoms): 163 to 254 s each on 8 vCPUs (AMD EPYC, Intel Xeon).", "r²SCAN single point, with a search for lower electronic states, in the DFT code, 7 runs (141 to 142 atoms): 507 to 1,212 s each on 16 vCPUs (AMD EPYC, Intel Xeon).", "PBEsol single point, with a search for lower electronic states, in the DFT code, 2 runs (141 to 142 atoms): 298 to 368 s each on 16 vCPUs (AMD EPYC, Intel Xeon).", "RPBE single point, with a search for lower electronic states, in the DFT code, 2 runs (141 to 142 atoms): 395 to 1,535 s each on 16 vCPUs (Intel Xeon).", "r²SCAN single point, with a search for lower electronic states, in the DFT code, 7 runs (141 to 433 atoms): 56 to 119 s each on one H100.", "PBEsol single point, with a search for lower electronic states, in the DFT code, 7 runs (141 to 433 atoms): 27 to 41 s each on one H100.", "RPBE single point, with a search for lower electronic states, in the DFT code, 7 runs (141 to 433 atoms): 29 to 44 s each on one H100.", "r²SCAN relaxation, 2 runs (433 atoms): 23 to 29 s each on one H100."]}